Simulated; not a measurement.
{"formula": "Ni3Cu", "space_group": "P-6m2", "property": "surface energy and work function", "of": {"face": "(1 0 -1 0)", "terminations": ["2 Ni, with NiCu at 0.71 Å beneath it as cut", "NiCu, with 2 Ni at 0.71 Å beneath it as cut"]}, "method": {"name": "r²SCAN on a slab", "program": "dft", "known_error": "In our r²SCAN tests on four faces of Fe and Ni, work functions were 0.25 to 1.0 eV too low, and Fe's mean surface energy matched measurement; other magnets' are untested."}, "notes": ["The slab was started in the crystal's magnetic order, and no other was tried at the face.", "The surface stress is rough: in our test on one face of a metal, it went from 0.8 to 1.9 N/m with the mesh and the thickness.", "The moments are sizes, for each element's outermost atoms, however deep those lie. Each is within a sphere whose radius is about 0.4 of its atom's shortest bond, so a change in that bond at the face changes the value by that alone.", "The cut breaks 39.7 Ni–Ni (2.46 to 2.47 Å), 9.9 Cu–Cu (2.47 Å) and 9.9 Ni–Cu (2.52 Å) bonds per nm², for the two new faces together.", "The slab's two sides differ, so its energy and stress are their means, and any pair of numbers is in the order of the terminations.", "The slab is bare and stoichiometric. A learned potential (PET-OMat) chose its cut and starting positions, from which r²SCAN relaxed it, with its middle held. A reconstruction may have been missed, and no other thickness was tried.", "The remaining notes are on the crystal's structure and ground state.", "r²SCAN can give a metal moments that are too large, or that the real one lacks, and can choose the wrong order."], "caution": "The crystal's structure or ground state is in some doubt; see the notes after the results.", "structure": {"cell": {"a": 2.468, "c": 8.165}, "sites": [["Ni", "1a", 0, 0, 0], ["Ni", "2h", "1/3", "2/3", 0.2452], ["Cu", "1b", 0, 0, 0.5]], "relaxed_in": "r²SCAN", "starting_structure": "a calculated one from the Alexandria database", "slab": {"atoms": 40, "thickness_A": 10.7, "surface_cell": {"a": 2.47, "b": 16.33, "gamma": 90.0}}}, "values": {"mean_surface_energy_J_per_m2": 2.07, "work_function_eV": [4.71, 4.82], "mean_tensile_surface_stress_averaged_over_directions_N_per_m": 1.5, "outer_atoms_move_out_from_slab_middle_A": [{"Ni": -0.12}, {"Ni": -0.16, "Cu": -0.03}], "moment_within_spheres_of_topmost_atoms_μB": [{"Ni": 0.85}, {"Ni": 0.92}], "their_moment_within_spheres_in_the_crystal_μB": [{"Ni": 0.72}, {"Ni": 0.81}]}, "ground_state": {"method": "r²SCAN", "program": "dft", "energy_above_hull_meV_per_atom": 48, "magnetic_order": "antiferromagnetic", "kind_of_order_is_decided_in_this_method": false}, "notes_on_the_results": {"notes": ["The remaining notes are on the crystal's structure and ground state.", "Another structure of this formula, one from Alexandria in space group R-3m, lies 22 meV per atom below the crystal.", "The magnetic order is undecided, since the lowest states are too close to rank with confidence."]}, "run_times": {"this_property": ["The learned potential PET-OMat, first guess at the structure, which DFT may not use (8 atoms): 8 s on 4 vCPUs (AMD EPYC).", "The learned potential PET-OMat, screening and relaxations of candidate slabs, 3 runs (at most 96 atoms): from 34 s (1 face) to 1.9 min (13 faces) on 16 vCPUs (AMD EPYC), summing to 3.4 min.", "r²SCAN relaxation in a fixed cell, 4 runs (spin-polarised, cell with vacuum, 4 steps): from 23 s (8 atoms, 225 k-points) to 4.4 min (40 atoms, 45 k-points) on 16 vCPUs, summing to 11 min.", "r²SCAN single point, 2 runs (8 atoms, spin-polarised): 69 s (1,936 k-points) and 2.5 min (484 k-points, cell with vacuum) on 4 vCPUs.", "r²SCAN single point, 5 runs (spin-polarised): from 95 s (8 atoms, 2,728 k-points) to 6.2 min (40 atoms, 88 k-points, cell with vacuum) on 16 vCPUs (AMD EPYC), summing to 19 min.", "Together these used 9.1 vCPU-hours.", "These runs were for 4 cuts of its faces together."]}}